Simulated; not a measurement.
{"formula": "CsCuZrS3", "space_group": "Cmcm", "property": "the gap and the moments in a hybrid functional", "method": {"name": "a hybrid functional, starting from the crystal as relaxed in r²SCAN", "program": "dft", "settings": {"hybrid": "r2SCAN0"}, "run_in": "r²SCAN0", "as_run": ["The DFT code calculated the crystal as relaxed in r²SCAN, with no atom moved, in r²SCAN0, which has 25% exact exchange at every range, with the rest of exchange and correlation from r²SCAN."], "in_general": "Bands and any moments are made self-consistent in the hybrid from the ground state's magnetic order, with atoms held and without spin–orbit coupling. The less a crystal screens, the more exact exchange it needs. In our tests against 125 nonmagnetic solids' measured gaps, HSE06 was mostly nearer where PBE0 gave under 5 eV, which averaged 0.5 too wide. PBE0 was nearer above. Beyond 6.5 eV both fell short. The DFT code gives the levels and the moments, and our own scripts find the band edges among them."}, "notes": ["The DFT code calculated the crystal as relaxed in r²SCAN, with no atom moved, in r²SCAN0, which has 25% exact exchange at every range, with the rest of exchange and correlation from r²SCAN."], "values": {"band_gap_by_r²SCAN0_in_eV": 2.39}, "structure": {"cell": {"a": 3.786, "b": 15.514, "c": 9.86}, "sites": [["Cs", "4c", 0, 0.258, 0.25], ["Cu", "4c", 0, 0.5338, 0.25], ["Zr", "4a", 0, 0, 0], ["S", "4c", 0, 0.9459, 0.25], ["S", "8f", 0, 0.3901, 0.5521]], "relaxed_in": "r²SCAN", "starting_structure": "a calculated one from the Alexandria database"}, "notes_on_the_results": {"notes": ["Band gap (r²SCAN0): 2.39 eV, direct, at Γ. r²SCAN's own gap is 0.87 eV, and direct."]}, "run_times": {"this_calculation": ["r²SCAN0 single point (12 atoms, 81 k-points): 43 s on 16 vCPUs (Intel Xeon).", "r²SCAN0 single point with band energies (12 atoms, 81 k-points, bands at 5 k-points): 37 s on 16 vCPUs (AMD EPYC).", "Together these used 21 vCPU-minutes."]}}